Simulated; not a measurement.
{"formula": "BaF2", "space_group": "Fm-3m", "property": "the elastic constants, and the bulk, shear and Young's moduli", "method": {"name": "small strains, starting from the crystal as relaxed in MS2", "program": "VASP 6.6.1", "run_in": "MS2", "as_run": ["VASP strained the relaxed crystal, in MS2."], "in_general": "The cell is strained slightly along each independent direction, its atoms are relaxed, and the elastic constants are read from the stresses, in the ground state's own method and magnetic order. The moduli are Hill's means for a dense polycrystal at 0 K. They say how a perfect crystal gives at first, and nothing of when it yields or breaks. Our DFT code, VASP or ABINIT gives the forces and stresses, and our own scripts fit the constants to them. Outside our DFT code they also relax the atoms, and they correct VASP's stress for its cutoff."}, "notes": ["VASP strained the relaxed crystal, in MS2."], "structure": {"cell": {"a": 6.186}, "sites": [["Ba", "4a", 0, 0, 0], ["F", "8c", 0.25, 0.25, 0.25]], "relaxed_in": "MS2", "starting_structure": "a measured one from the Crystallography Open Database"}, "values": {"bulk_modulus_in_GPa": 59, "shear_modulus_in_GPa": 25, "Young's_modulus_in_GPa": 67}, "notes_on_the_results": {"notes": ["Elastic constants in GPa (atoms relaxed under strains of about 1%): C₁₁ = 92.5, C₁₂ = 42.7, C₄₄ = 25.6.", "A polycrystal, by Hill's mean: bulk modulus 59.3 GPa, shear modulus 25.3 GPa, Young's modulus 66.6 GPa, Poisson's ratio 0.31."]}, "run_times": {"this_calculation": ["The learned potential PET-OMat, finite-difference Hessian to precondition DFT's relaxation, 2 runs (3 atoms): 10 to 11 s each on 4 vCPUs (Intel Xeon).", "VASP, MS2 relaxation in a fixed cell for the elastic constants, 2 runs (3 atoms, 7×7×7 k-mesh, 3 steps): 1.7 min each on 4 vCPUs (AMD EPYC).", "Together these used 15 vCPU-minutes."]}}